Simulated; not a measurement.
{"formula": "Al2CS", "space_group": "P-4m2", "property": "doping limits", "method": {"name": "r²SCAN supercells of the charged native defects, at one k-point, corrected for their size, and set against HSE06's band edges", "program": "VASP 6.6.1, with our DFT code for the band edges and the permittivity, and pydefect 0.10.1 for the correction", "known_error": "Where two crystals' limits differed by 0.75 eV or more, the one with the lower value had reached the higher measured carrier density in 26 of 26 p-type pairs, mostly against three oxides, and 36 of 47 n-type ones, and in wide gaps the limits can be too hopeful by 0.7 eV or more."}, "notes": ["The limits are from vacancies of Al, C and S; interstitial Al, C and S; the antisites S on C, S on Al, C on Al, Al on S, C on S and Al on C. Net charges are in brackets, with any spin. With its electrons paired, each is taken at its usual charges, or, if it has none, at growing charges of both signs, up to one that is too great for it, and beyond 4 only as far as its ions' full charges lead. Unpaired electrons are tried where one of those states has a level for them. A listed state needn't be the defect's stable one anywhere in the gap, and at a high charge may include carriers that the host traps beside it. The supercell has 64 atoms, and its images lie 10.3 Å apart. There, at one mean-value k-point, away from Γ, VASP relaxed 75 defect structures with PBEsol, and then, with r²SCAN, each defect's best at each charge that it held. A relaxation stops, often at its first step in the second functional, once it is predicted to gain under 4 meV more in the first or 8 meV in the second, and that gain is counted. One that runs out of steps may have up to 50 meV left. The size correction (after Kumagai and Oba) uses a static permittivity of 9.4 to 11.0 by axis.", "A limit is the Fermi level at which the first of these native defects costs nothing, and says nothing of whether a dopant dissolves or is shallow."], "caution": "The crystal's structure or ground state is in some doubt; see the notes after the results.", "values": {"host_band_gap_eV": 1.19, "p_type_limit_above_valence_band_eV": 1.28, "n_type_limit_below_conduction_band_eV": -1.78, "growth_for_these_limits": "the best for each doping"}, "structure": {"cell": {"a": 3.443, "c": 5.131}, "sites": [["Al", "2g", 0, 0.5, 0.1885], ["C", "1a", 0, 0, 0], ["S", "1c", 0.5, 0.5, 0.5]], "relaxed_in": "r²SCAN", "starting_structure": "a calculated one from the Open Quantum Materials Database"}, "ground_state": {"method": "r²SCAN", "program": "our DFT code", "energy_above_hull_meV_per_atom": 48, "magnetic_order": "none"}, "notes_on_the_results": {"notes": ["Aligned by the mean electrostatic potential, HSE06's valence-band top lies 0.46 eV below r²SCAN's, and its conduction-band bottom 0.08 eV below r²SCAN's, whose gap is 0.80 eV with the supercell's settings. The chemical potentials are bounded by the crystal's competing phases, calculated in our DFT code with r²SCAN at 0 K. Any lower form of its own formula is ignored. These energies put the crystal 25 meV per atom above its competing phases of other formulas, which is within the functional's error, so it is taken as level with them, which narrows the chemical potentials' range or fixes them.", "p-type limit: 1.28 eV, counted from the valence-band top into the gap. With the Fermi level there, S on C (2+) costs nothing. This is with chemical potentials, counted from the elements at 0 K, of −0.39 eV for Al, 0.00 eV for C and −2.01 eV for S, in equilibrium with elemental C, solid Al₄C₃ from the Materials Project and solid Al₄CS₄ from our own calculations. The limit depends on how stable solid Al₄CS₄ really is, for which only a predicted structure was used.", "In that growth, with the Fermi level at the valence-band top, the formation energies, in the order in which the donors would pin it, are −2.56 eV for S on C (2+), −1.07 eV for interstitial Al (3+), −0.38 eV for the C vacancy (4+), −0.18 eV for Al on S (3+), −0.06 eV for the C vacancy (2+), −0.05 eV for interstitial C (2+), 0.12 eV for the S vacancy (2+), 0.38 eV for Al on S (4+, spin 1/2), 1.04 eV for interstitial C (4+), 1.50 eV for Al on S (5+), 0.96 eV for the S vacancy (+, spin 1/2), 2.26 eV for Al on S (2+, spin 1/2), 4.47 eV for S on Al (3+), 2.13 eV for C on Al (+), 4.35 eV for S on Al (2+, spin 1/2), 3.01 eV for Al on S (+) and 4.25 eV for S on Al (+). Where a defect costs more at a greater charge, by these energies it never takes that charge with the Fermi level in the gap. For a lower form of interstitial C (4+) there is only a rough estimate from PBEsol, by which it would pin the Fermi level later. S on C (2+) has 4 Al at 2.37 Å, where C had 4 Al at 1.97 Å.", "n-type limit: −1.78 eV, counted from the conduction-band bottom into the gap, and so inside the band. Only with the Fermi level there would C on S (2−) cost nothing. This is with chemical potentials, counted from the elements at 0 K, of 0.00 eV for Al, −0.51 eV for C and −2.27 eV for S, in equilibrium with elemental Al, solid Al₄C₃ from the Materials Project and solid Al₄CS₄ from our own calculations. The limit depends on how stable solid Al₄CS₄ really is, for which only a predicted structure was used.", "In that growth, with the Fermi level at the conduction-band bottom, the formation energies, in the order in which the acceptors would pin it, are 3.57 eV for C on S (2−), 6.12 eV for the C vacancy (3−, spin 1/2), 8.29 eV for the C vacancy (4−), 8.13 eV for the Al vacancy (3−), 11.63 eV for interstitial C (4−), 6.15 eV for the Al vacancy (2−, spin 1/2), 6.51 eV for interstitial C (2−), 3.28 eV for C on S (−, spin 1/2), 4.57 eV for interstitial C (−, spin 1/2), 4.57 eV for Al on S (−), 4.99 eV for the Al vacancy (−, spin 1), 10.16 eV for interstitial S (2−) and 5.11 eV for Al on C (−). Where a defect costs more at a greater charge, by these energies it never takes that charge with the Fermi level in the gap. C on S (2−) has 4 Al at 1.98 Å, where S had 4 Al at 2.35 Å.", "Interstitial C (3+), the S vacancy (2−), the S vacancy (−), the C vacancy (2−), the C vacancy (−), interstitial S (−), interstitial C (3−), Al on S (3−) and Al on S (2−) are left out, since each doesn't hold that charge here, and gives electrons to the conduction band or to distant atoms. A hole or an electron in a wide orbital that is made of a band's own states is taken to move with that band's edge from r²SCAN to HSE06. The formation energies above include that change, which is −0.15 eV for the C vacancy (4−), −0.23 eV for the C vacancy (3−, spin 1/2), −0.08 eV for the Al vacancy (2−, spin 1/2) and −0.31 eV for Al on S (−). Far inside a band, a charge state that wasn't calculated can form first. So may one that the defect doesn't hold at the band's edge. Such a limit can therefore be too hopeful, by up to about 1 eV.", "The remaining notes are on the crystal's structure and ground state.", "The crystal lies 48 meV per atom above another structure of this formula, one from OQMD in space group I-42d.", "At its size, the gap in r²SCAN is typically 20 to 40% too narrow, by our tests, and can be under half the real one."]}, "run_times": {"this_property": ["Our DFT code, r²SCAN single point (4 atoms, 150 k-points): 5 s on 4 vCPUs (Intel Xeon).", "Our DFT code, HSE06 single point with band energies (4 atoms, 256 k-points, bands at 1 k-point): 13 s on 16 vCPUs (Intel Xeon).", "Our DFT code, r²SCAN single point with band energies (4 atoms, 432 k-points, bands at 4 k-points): 8 s on 4 vCPUs (Intel Xeon).", "Our DFT code, r²SCAN DFPT Γ-point phonons, permittivity and Born charges with their ground state (4 atoms, 256 k-points, further k-points of its own for the field's response): 20 s on 4 vCPUs (AMD EPYC).", "pydefect, finite-size charge corrections, 107 runs: 2 to 4 s each on 4 vCPUs, summing to 4.7 min.", "Its runs, timed or not, include those on the perfect crystal, and any on an element, but not those behind its hull of competing phases."]}}